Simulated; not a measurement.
{"formula": "Cd2SeS", "space_group": "P-4m2", "property": "piezoelectric response", "method": {"name": "r²SCAN+rVV10, from the Berry phases and stresses of strained cells, the Born charges and the vibrations at Γ, at 0 K, with the response to a field in r²SCAN", "program": "dft", "known_error": "In our tests of r²SCAN on three crystals like wurtzite, d₃₃ was 2 to 20% from the measured one, and a soft crystal's coefficients, or those whose electrons' and atoms' parts largely cancel, can be much further off."}, "notes": ["The coefficients are the independent ones of one domain, in Voigt's notation, with x along a and y in the plane of a and b. e is for a held strain, and d for a free crystal.", "The remaining notes are on the crystal's structure and ground state.", "The gap in r²SCAN+rVV10 is typically 20 to 30% too narrow, by our tests."], "values": {"largest_longitudinal_e_C_per_m2": 0.31, "largest_longitudinal_d_pC_per_N": 7.0, "largest_shear_d_pC_per_N": 12.1, "size_of_hydrostatic_d_pC_per_N": 0.0, "largest_longitudinal_g_mV_m_per_N": 80.3, "largest_thickness_coupling_k2_percent": 1.3, "largest_shear_thickness_coupling_k2_percent": 3.8, "largest_clamped_film_e31f_C_per_m2": 0.31, "largest_harvesting_figure_GPa": 1.2, "e_C_per_m2": {"e15": 0.27, "e31": 0.28}, "d_pC_per_N": {"d15": 12.1, "d31": 6.0}, "elastic_constants_GPa": {"C11": 84.5, "C12": 38.2, "C13": 53.0, "C33": 69.1, "C44": 22.3, "C66": 8.2}}, "structure": {"cell": {"a": 4.226, "c": 5.973}, "sites": [["Cd", "2g", 0, 0.5, 0.2621], ["Se", "1a", 0, 0, 0], ["S", "1c", 0.5, 0.5, 0.5]], "relaxed_in": "r²SCAN+rVV10", "starting_structure": "a calculated one from the Open Quantum Materials Database"}, "ground_state": {"method": "r²SCAN+rVV10", "program": "dft", "energy_above_hull_meV_per_atom": 7, "magnetic_order": "none"}, "notes_on_the_results": {"notes": ["The longitudinal e is largest in size along (x, y, z) = (0.82, 0.00, 0.58), at +0.31 C/m². Of that, −0.72 comes from the electrons with the atoms held, and +1.03 from the atoms' shifts.", "A plate's most nearly longitudinal thickness vibration has a coupling k² of up to 1.3%, with the plate's normal along (x, y, z) = (0.81, 0.00, 0.58). Along it, the static permittivity with the cell held is 9.4, and the stiffness against stretching is 89 GPa. A shear thickness vibration's k² is up to 3.8%, with the normal along (x, y, z) = (0.50, 0.50, 0.71). Its motion is along (x, y, z) = (0.71, −0.71, 0.00), with an e of 0.27 C/m² in size and a stiffness at zero field of 22.7 GPa. The static permittivity along that normal is 9.4.", "In a film that its substrate holds in the plane, the transverse coefficient e₃₁,f, which is the charge on its faces for a stretch in the plane, is up to 0.31 C/m² in size, with the film's normal along (x, y, z) = (0.82, 0.00, 0.57). With that normal, e₃₁,f is −0.31 C/m² for any stretch in the plane. Of the −0.31, +0.72 comes from the electrons with the atoms held, and −1.03 from the atoms' shifts. The harvesting figure e₃₁,f²/ε is up to 1.2 GPa, with the normal along (x, y, z) = (0.82, 0.00, 0.57), where the film's relative permittivity is 9.5.", "In size, the largest longitudinal d is 7.0 pC/N, along (x, y, z) = (0.82, 0.00, 0.58). The largest voltage coefficient g of a plate with electrodes on its faces, which is d over the free crystal's permittivity, both along its normal, is 80.3 mV m/N, along (x, y, z) = (0.82, 0.00, 0.58). The largest shear coefficient of any cut is 12.1 pC/N in size, with the field along a, and the shear in a plane that contains the field. The crystal isn't polar, so an equal pressure on all sides gives no polarisation."]}, "run_times": {"this_property": ["r²SCAN+rVV10 finite-difference Γ-point phonons with their ground state (4 atoms, 216 k-points): 23 s on 16 vCPUs (AMD EPYC).", "r²SCAN DFPT permittivity and Born charges with their ground state (4 atoms, 216 k-points, 1,000-point k-mesh for the density and further k-points of its own for the field's response): 80 s on 4 vCPUs (AMD EPYC).", "r²SCAN+rVV10 single point with Berry-phase polarisation, 5 runs (4 atoms, 384 k-points): 22 to 44 s each on 4 vCPUs (AMD EPYC), summing to 2.7 min.", "Together these used 22 vCPU-minutes."]}}